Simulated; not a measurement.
{"formula": "K2Ge2Se5", "space_group": "P2_1/m", "property": "refractive index and optical absorption", "method": {"name": "r²SCAN+rVV10 by independent particles, moved to HSE06's gap, without excitons, local fields, phonons or spin–orbit coupling", "program": "dft", "known_error": "In our tests on 54 crystals with direct gaps over 1.2 eV, it missed the refractive index measured below the gap by 3% on average, while Abbe numbers were about a quarter too high, and absorption near the edge was often only half the measured."}, "notes": ["The onsets share the error of HSE06's gap. In our tests on 150 semiconductors to which it gave 1 to 4 eV, HSE06 missed the measured gap by 0.3 eV on average, and was up to about 1 eV too narrow in ionic ones.", "The remaining notes are on the crystal's structure and ground state.", "The gap in r²SCAN+rVV10 is typically 20 to 30% too narrow, by our tests."], "caution": "The crystal's structure or ground state is in some doubt; see the notes after the results.", "values": {"refractive_index_at_long_wavelengths": 2.21, "electronic_permittivity": 4.9, "refractive_index_at_589_nm": 2.36, "refractive_index_at_589_nm_by_polarisation": {"at 45° from a": 2.34, "along b": 2.35, "at 44° from c": 2.39}, "birefringence_at_long_wavelengths": 0.038, "birefringence_at_589_nm": 0.053, "abbe_number": 10, "onset_of_direct_absorption_at_1_per_μm_eV": 3.08, "onset_above_band_gap_eV": 0.15, "onset_of_direct_absorption_at_10_per_μm_eV": 3.34, "direct_absorption_at_589_nm_per_μm": 0, "efficiency_of_an_ideal_solar_cell_0.5_μm_thick_by_direct_absorption_percent": 3.8}, "structure": {"cell": {"a": 9.854, "b": 11.677, "c": 9.884, "beta": 91.43}, "sites": [["K", "2e", 0.0806, 0.25, 0.4281], ["K", "2e", 0.4285, 0.25, 0.0854], ["K", "4f", 0.3442, 0.0006, 0.6575], ["Ge", "2e", 0.0841, 0.25, 0.8192], ["Ge", "2e", 0.8175, 0.25, 0.0816], ["Ge", "4f", 0.2454, 0.5863, 0.2471], ["Se", "2e", 0.0553, 0.25, 0.0559], ["Se", "2e", 0.3093, 0.25, 0.7734], ["Se", "2e", 0.6508, 0.25, 0.6481], ["Se", "2e", 0.7684, 0.25, 0.3055], ["Se", "4f", -0.008, 0.0821, 0.7134], ["Se", "4f", 0.2874, 0.5819, 0.011], ["Se", "4f", 0.3368, 0.0766, 0.3393]], "relaxed_in": "r²SCAN+rVV10", "starting_structure": "a measured one from the Crystallography Open Database"}, "ground_state": {"method": "r²SCAN+rVV10", "program": "dft", "energy_above_hull_meV_per_atom": 0, "magnetic_order": "none"}, "notes_on_the_results": {"notes": ["Every transition is moved up by 0.62 eV, which makes the least direct gap 2.94 eV, as in HSE06. That is also its band gap, to within 0.02 eV.", "The transition across r²SCAN+rVV10's least direct gap, at Γ, is weak: its Kane energy 2|p|²/m is 0.14 eV, as a mean over polarisations. The first transition at that point whose mean Kane energy is 1 eV or more lies 0.17 eV higher.", "Some polarisation reaches 1 per μm at 3.03 eV, and at 3.20 eV all of them do, a spread of 0.18 eV. The first polarisation lies along b and the last at 45° from a, 90° apart.", "Up to 10 eV, the mean ε₂, smoothed by 0.1 eV, has 5 peaks, of which the lowest in energy and the most prominent are 5.2 at 3.9 eV, 7.7 at 5.3 eV, 6.9 at 6.5 eV and 6.7 at 7.3 eV.", "Sunlight (AM1.5G) offers 2.3 mA/cm² above the band gap of 2.93 eV, of which a film 500 nm thick on a mirror, with no reflection at its front, absorbs 1.6. With only the radiative loss of a perfect absorber with that gap, a film's efficiency would be 3.8%.", "The remaining notes are on the crystal's structure and ground state.", "The crystal's relaxation moved far from the starting structure."]}, "run_times": {"this_property": ["HSE06 single point with band energies (36 atoms, 4 k-points, bands at 7 k-points): 97 s on 32 vCPUs (Intel Xeon).", "r²SCAN+rVV10 single point with independent-particle optics (36 atoms, 16 k-points, 8-point k-mesh for the optics, 448 bands, k·p interpolation between the k-points): 2.7 min on 16 vCPUs (Intel Xeon).", "r²SCAN+rVV10 single point with independent-particle optics (36 atoms, 16 k-points, 1 k-point for the optics, 69 empty bands): 63 s on 16 vCPUs (Intel Xeon).", "Together these used 1.9 vCPU-hours."]}}